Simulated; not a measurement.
{"formula": "C4H4ClN3", "space_group": "P2_1/c", "property": "Bader charges", "method": {"name": "r²SCAN+rVV10, with Bader's analysis of the density", "program": "our DFT code", "known_error": "In our tests on over 100 crystals, our DFT code's and VASP's mean charges of an element differed by 0.01 e in the median, and by about 0.3 e at most, in perchlorates, where our DFT code's match a calculation with all the electrons."}, "notes": ["Sites are numbered by element in the order of the structure's list, and are given only where an element's atoms differ by 0.05 e or more.", "A Bader charge is not an oxidation state: in a salt it's usually smaller, and in an alloy it also counts how the atoms share the space.", "Our own script averages the atoms' charges, and gives any maximum of the density on a bond between two like atoms of a non-metal or metalloid to those atoms.", "The remaining notes are on the crystal's structure and ground state.", "In a crystal of molecules, the gap in r²SCAN+rVV10 was typically 35 to 45% narrower than by G₀W₀ in our tests."], "caution": "The crystal's structure or ground state is in some doubt; see the notes after the results.", "structure": {"cell": {"a": 3.675, "b": 11.541, "c": 12.757, "beta": 99.75}, "sites": [["C", "4e", 0.0359, 0.1848, 0.1081], ["C", "4e", 0.0694, 0.2202, 0.008], ["C", "4e", 0.2332, 0.1702, 0.4975], ["C", "4e", 0.2966, 0.1511, 0.6766], ["H", "4e", -0.0273, 0.1679, 0.9385], ["H", "4e", 0.0872, 0.6019, 0.3783], ["H", "4e", 0.2172, 0.1734, 0.3361], ["H", "4e", 0.4108, 0.0482, 0.4044], ["N", "4e", 0.1505, 0.251, 0.6967], ["N", "4e", 0.284, 0.1269, 0.4049], ["N", "4e", 0.3472, 0.1056, 0.5861], ["Cl", "4e", 0.4519, 0.0641, 0.788]], "relaxed_in": "r²SCAN+rVV10", "starting_structure": "a measured one from the Crystallography Open Database"}, "values": {"mean_charges_e": {"C": 0.76, "H": 0.29, "N": -1.31, "Cl": -0.26}, "charges_of_unlike_sites_e": {"C1": 0.49, "C2": -0.01, "C3": 1.14, "C4": 1.41, "H1": 0.09, "H2": 0.08, "H3": 0.5, "H4": 0.5, "N1": -1.29, "N2": -1.35, "N3": -1.3}, "mean_basin_volumes_Å3": {"C": 8.3, "H": 4.6, "N": 16.1, "Cl": 29.7}}, "ground_state": {"method": "r²SCAN+rVV10", "program": "our DFT code", "energy_above_hull_meV_per_atom": 247, "magnetic_order": "none"}, "notes_on_the_results": {"notes": ["The basins leave out 3% of the cell, where the density is under 0.001 electrons per bohr³.", "The remaining notes are on the crystal's structure and ground state.", "Its volume ends 6% smaller than in the measured structure from which it began. The calculation leaves out thermal and zero-point expansion.", "Learned potentials relaxed some other structures of this formula and put them higher, and DFT didn't calculate them, so one may still be lower."]}, "run_times": {"this_property": ["Our DFT code, r²SCAN+rVV10 single point with Bader charges (48 atoms, 90 k-points): 21 s on 16 vCPUs (AMD EPYC)."]}}